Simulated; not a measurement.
{"formula": "CeGdO2I2", "space_group": "P4mm", "property": "magnetic ordering temperature, exchange couplings and magnons", "method": {"name": "r²SCAN linear response, with a classical Monte Carlo", "program": "The DFT code and UppASD 6.0.2", "known_error": "Our tests had too few crystals with such spins to give its error."}, "notes": ["These values belong to the calculated collinear order, which may well not be the real one, and another order would have others.", "The spins are turned slightly, with all the electrons free to relax, and the energy is mapped on E = −Σ J e·e over pairs of unit vectors, so a positive J favours parallel spins.", "The response is on a k-mesh of 96 points, with 132 empty bands and a smearing of 0.05 eV.", "The Curie–Weiss temperature is much rougher than an ordering temperature, and can have the wrong sign where couplings compete.", "The model leaves out the spins' dipolar energy, which matters where they order at a few kelvin.", "The remaining notes are on the crystal's structure and ground state.", "r²SCAN leaves the 4f electron of trivalent Ce at the Fermi level, which can make an insulator a metal. A partly filled 4f shell has several states in r²SCAN, and a calculation can end in one that is up to 0.1 eV per atom above the lowest.", "Beside the open 4f shell of trivalent Ce, Eu or Yb, the gap in r²SCAN+rVV10 usually opens at the 4f levels, and was 4 to 8 times too narrow in our tests on five oxides.", "r²SCAN+rVV10 can choose the wrong magnetic order, or give one to a crystal that really has none."], "caution": "Some of these results are doubtful; see the notes after them.", "values": {"neel_temperature_K": null}, "structure": {"cell": {"a": 4.034, "c": 9.175}, "sites": [["Ce", "1a", 0, 0, 0], ["Gd", "1b", 0.5, 0.5, 0.25], ["O", "2c", 0.5, 0, 0.1309], ["I", "1a", 0, 0, 0.4524], ["I", "1b", 0.5, 0.5, 0.7948]], "relaxed_in": "r²SCAN+rVV10", "starting_structure": "a calculated one from the Open Quantum Materials Database"}, "ground_state": {"method": "r²SCAN+rVV10", "program": "dft", "energy_above_hull_meV_per_atom": 8, "magnetic_order": "antiferromagnetic"}, "notes_on_the_results": {"notes": ["Because of the f moments of Ce, none of the figures below is given as a value.", "In this calculation it is an insulator. Its spins are Ce 1.00 and Gd 6.98 μB, with what they induce around them. Spin–orbit coupling is left out, and the functional describes the f moments of Ce badly, so what follows may be far from the truth.", "The chief couplings in meV, each with the first atom's number of such neighbours and how their spins lie: Ce–Gd −0.17 (4 at 3.66 Å, half opposed); Ce–Ce −0.17 (2 at 4.03 Å, opposed), +0.04 (2 at 4.03 Å, parallel); Gd–Gd −0.63 (2 at 4.03 Å, parallel), −0.35 (2 at 4.03 Å, opposed), −0.01 (4 at 5.70 Å, opposed).", "All of one atom's couplings add up to: Ce +0.37, Gd −0.56 meV. In such a sum each counts as positive where it favours this order. The model fades them out between 7 and 14 Å, and each sum is of the faded ones, though the chief couplings are given whole. Pairs that the crystal's symmetry relates have different couplings in this order, which no Heisenberg model on a rigid lattice would give. The couplings are therefore averaged, and then add up to: Ce −0.04, Gd +0.03 meV. In the model, parallel spins lie 0.90 meV per spin above this order, with the structure held.", "Cooled in UppASD, the model ends in a spiral or canted state, 0.54 meV per spin below this order. In that state the Ce–Gd pairs at 3.66 Å that are opposed in this order have a mean cosine of 0.00, and the Gd–Gd pairs at 4.03 Å that are parallel in this order have a mean cosine of −1.00. That is for the averaged couplings. With those that were calculated, a small turn lowers this order's energy markedly, so a canted state or another order may lie lower.", "In a classical Monte Carlo (UppASD) the cooled state orders at 2.9 K, against 7.3 K in mean field. That state isn't the collinear order that was calculated. Couplings from small turns may not hold so far from the calculated order, so they suggest only that turning some spins would lower it. In one direction its order has next to no stiffness, since its layers or chains are hardly coupled or since couplings cancel, and a lone layer or chain of such spins never quite orders. So the Monte Carlo's figure is only an estimate: the temperature at which the order spreads across the finite sample that was simulated, or across one of its layers. Whether and where the real crystal orders would depend on its anisotropy and on quantum fluctuations, which are left out. The Curie–Weiss temperature is −8.5 K for these classical spins.", "In our tests this response put near neighbours' couplings up to about 4 meV too far in favour of the order that it started from. With couplings as weak as these, that can decide whether the order is stable, and raise its temperature and its magnons' energies and speeds.", "With the same couplings, quantum spins that all had one S would have mean-field and Curie–Weiss temperatures (S + 1)/S times as large as these classical ones. But the model's moments differ in size, and if the real spins do too, no such factor holds."]}, "run_times": {"this_property": ["r²SCAN single point (12 atoms, 60 k-points, spin-polarised, light settings): 69 s on 4 vCPUs (Intel Xeon).", "r²SCAN single point with exchange couplings (12 atoms, 96 k-points, spin-polarised): 8.4 min on 32 vCPUs (Intel Xeon).", "UppASD, classical Heisenberg Monte Carlo temperature scan with the model's ground state (4 spins and 308 couplings per cell, supercells of some thousands of spins): 36 s on 16 vCPUs (Intel Xeon).", "Together these used 4.7 vCPU-hours."]}}